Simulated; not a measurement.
{"formula": "HgCd3S4", "space_group": "Pmn2_1", "property": "Seebeck coefficient against doping and temperature", "of": {"carriers": "holes"}, "method": {"name": "Boltzmann equation at a constant relaxation time, on HSE06's bands with spin–orbit coupling, as our own script fitted them to its levels and r²SCAN's", "program": "The DFT code and BoltzTraP2 26.3.1", "known_error": "In our only tests with gaps over 1 eV in r²SCAN, on three oxides and TiCoSb, whose gaps reach 2.2 eV, it fell short of all 14 measured coefficients, typically by a third. Our checks add no k-points between the lines that a note describes, so a value can occasionally be off by several times what they show, above all where many bands cross near an edge, as in a supercell."}, "notes": ["Each mass is that of one parabolic band with as many holes and the same conductivity or Seebeck coefficient.", "The values without an axis are for grains of all orientations side by side.", "While one sign of carrier conducts, the coefficient depends on how the relaxation time changes with energy, and not on its length. The second set of values has scattering in proportion to the density of states, which in doped crystals missed measurements by more, nearly always falling short, and sometimes had the wrong sign.", "Doping only moves the Fermi level in the static crystal's bands, which is crude at 10²¹ per cm³. Phonon drag and polarons are left out, and whether the crystal can be so doped or so heated isn't calculated.", "The remaining notes are on the crystal's structure and ground state.", "Without spin–orbit coupling, a narrow gap in r²SCAN+rVV10 of a compound of Sb, Te, Hg or Tl can be too wide as well as too narrow."], "caution": "Some of these results are doubtful; see the notes after them.", "values": {"net_doping_per_cm3": [1e+18, 1e+19, 1e+20, 1e+21], "seebeck_coefficient_microvolt_per_K": {"300 K": [560, 363, 182, 61], "600 K": [666, 468, 276, 111], "900 K": [723, 525, 329, 148]}, "seebeck_coefficient_with_scattering_by_density_of_states_microvolt_per_K": {"300 K": [497, 301, 125, 39], "600 K": [601, 404, 215, 74], "900 K": [661, 464, 270, 104]}, "seebeck_coefficient_by_axis_microvolt_per_K": {"a": {"300 K": [553, 356, 177, 60], "600 K": [661, 463, 271, 108], "900 K": [717, 519, 324, 143]}, "b": {"300 K": [556, 359, 177, 60], "600 K": [662, 464, 272, 110], "900 K": [719, 521, 325, 146]}, "c": {"300 K": [574, 378, 195, 64], "600 K": [678, 480, 286, 116], "900 K": [732, 534, 338, 154]}}, "conductivity_over_relaxation_time_1e18_per_ohm_m_s": {"300 K": [0.026, 0.26, 2.5, 24], "600 K": [0.025, 0.25, 2.5, 24], "900 K": [0.024, 0.24, 2.4, 23]}, "conductivity_over_relaxation_time_by_axis_1e18_per_ohm_m_s": {"a": {"300 K": [0.029, 0.29, 2.7, 25], "600 K": [0.026, 0.26, 2.6, 24], "900 K": [0.025, 0.25, 2.4, 23]}, "b": {"300 K": [0.028, 0.28, 2.7, 24], "600 K": [0.026, 0.26, 2.5, 24], "900 K": [0.024, 0.24, 2.4, 23]}, "c": {"300 K": [0.022, 0.22, 2.2, 24], "600 K": [0.023, 0.23, 2.3, 24], "900 K": [0.023, 0.23, 2.4, 24]}}, "undoped_seebeck_coefficient_microvolt_per_K": {"900 K": -708}, "undoped_seebeck_coefficient_with_scattering_by_density_of_states_microvolt_per_K": {"900 K": -966}, "undoped_seebeck_coefficient_by_axis_microvolt_per_K": {"a": {"900 K": -696}, "b": {"900 K": -693}, "c": {"900 K": -731}}, "undoped_conductivity_over_relaxation_time_1e18_per_ohm_m_s": {"900 K": 0.00011}, "undoped_conductivity_over_relaxation_time_by_axis_1e18_per_ohm_m_s": {"a": {"900 K": 0.00011}, "b": {"900 K": 0.00011}, "c": {"900 K": 0.00012}}, "undoped_carriers_of_each_sign_per_cm3": {"900 K": 640000000000000.0}, "fermi_level_below_the_valence_band_top_eV": {"300 K": [-0.1, -0.04, 0.04, 0.19], "600 K": [-0.26, -0.14, -0.01, 0.18], "900 K": [-0.45, -0.27, -0.08, 0.16]}, "conductivity_mass_in_electron_masses": {"300 K": [1.1, 1.1, 1.1, 1.2], "600 K": [1.1, 1.1, 1.1, 1.2], "900 K": [1.2, 1.2, 1.2, 1.2]}, "seebeck_mass_in_electron_masses": {"300 K": [1.7, 1.7, 1.8, 2.1], "600 K": [1.9, 1.9, 1.9, 2.0], "900 K": [2.0, 2.0, 2.0, 2.0]}, "highest_power_factor_over_relaxation_time_1e10_W_per_m_K2_s": {"300 K": 10, "600 K": 30, "900 K": 51}, "doping_at_that_power_factor_per_cm3": {"300 K": 4e+20, "600 K": 7e+20, "900 K": 1e+21}, "seebeck_coefficient_at_that_power_factor_microvolt_per_K": {"300 K": 97, "600 K": 130, "900 K": 148}, "with_a_coefficient_of_at_least_100_microvolt_per_K": {"highest_power_factor_over_relaxation_time_1e10_W_per_m_K2_s": {"300 K": 10}, "doping_at_that_power_factor_per_cm3": {"300 K": 4e+20}, "seebeck_coefficient_at_that_power_factor_microvolt_per_K": {"300 K": 101}}, "gap_of_these_bands_eV": 1.75}, "structure": {"cell": {"a": 8.297, "b": 7.186, "c": 6.758}, "sites": [["Hg", "2a", 0, 0.1666, 0], ["Cd", "2a", 0, 0.8337, 0.4994], ["Cd", "4b", 0.2501, 0.3333, 0.4993], ["S", "2a", 0, 0.1667, 0.3787], ["S", "2a", 0, 0.8311, 0.8747], ["S", "4b", 0.2483, 0.6657, 0.3747]], "relaxed_in": "r²SCAN+rVV10", "starting_structure": "a calculated one from the Alexandria database"}, "ground_state": {"method": "r²SCAN+rVV10", "program": "dft", "energy_above_hull_meV_per_atom": 13, "magnetic_order": "none"}, "notes_on_the_results": {"notes": ["The bands are r²SCAN's, corrected by a fit to HSE06's own levels at 36 k-points. Near the edges the fit misses a point that is left out of it by about 4 meV, on average.", "The bands have a gap of 1.75 eV, against a gap of 1.18 eV in r²SCAN with spin–orbit coupling.", "Within 0.3 eV of their top, the valence bands have maxima at Γ (one valley, shared by 2 bands) and at Γ (one valley, 0.07 eV lower).", "The sums count the calculated bands' states within 1.2 eV of the band edges, with BoltzTraP2's limit on the Fermi function's argument (fd._FD_XMAX) set to 60. For the second set, our script finds the mean squared velocity at each energy in bins of 0.005 meV, on up to eight randomly shifted k-meshes.", "BoltzTraP2 interpolated the bands from 378 k-points that symmetry leaves distinct, and misses further points near the edges by about 1 meV. The crystal's lattice planes lie up to 8.3 Å apart, so each k-point near a band edge was put on a line of 12 across the zone, at right angles to those planes. As a check, the sums were repeated with lines of half as many, and with a Fourier series that is smoother from one line to the next, each time with other random shifts. That changes the given tables of Seebeck coefficients and conductivities by 4% or less, with a coefficient's size taken as at least 86 μV/K and at most 500.", "The undoped values hang on the gap, and the coefficient above all on the assumption that electrons and holes have the same relaxation time. At 900 K they hold only for a perfect crystal, since a real one's defects can outnumber so few carriers. At 300 and 600 K so few carriers cross the gap that they aren't given.", "The highest power factor is sought among the dopings of 10¹⁷ to 10²¹ per cm³ that give the coefficient the carriers' own sign, and leave the Fermi level within 0.5 eV of the gap. At 900 K it is still rising at one of those limits. At 300 K its coefficient is under 100 μV/K in size, so the carriers' own conduction of heat would leave a poor thermoelectric."]}, "run_times": {"this_property": ["r²SCAN single point, 2 runs (16 atoms): 23 s (36 k-points) and 44 s (96 k-points) on 4 vCPUs (AMD EPYC).", "r²SCAN single point with band energies (16 atoms, 36 k-points, bands at 72 k-points): 20 s on 16 vCPUs (AMD EPYC).", "r²SCAN single point with band energies (16 atoms, 36 k-points, bands at 5 k-points): 28 s on 4 vCPUs (AMD EPYC).", "r²SCAN+SOC single point with band energies, 5 runs (16 atoms, 36 k-points): from 28 s (bands at 6 k-points) to 88 s (bands at 67 k-points) on 16 vCPUs (AMD EPYC), summing to 4.5 min.", "Gaussian-process model of a hybrid's correction to the bands, 3 runs: 1 to 2 s each on 4 vCPUs (AMD EPYC), summing to 5 s.", "HSE06+SOC single point with band energies, 4 runs (16 atoms, 12 k-points, light settings): from 1.8 min (bands at 6 k-points) to 3.1 min (bands at 9 k-points) on 32 vCPUs, summing to 9.5 min.", "r²SCAN+SOC single point with band energies, 4 runs (16 atoms, 36 k-points): from 90 s (bands at 66 k-points) to 5.3 min (bands at 65 k-points) on 16 vCPUs (Intel Xeon), summing to 14 min.", "BoltzTraP2, band interpolation and Boltzmann transport, 3 runs (16 atoms, 18 bands): from 21 s to 27 s (both of those: 378 irreducible k-points) on 4 vCPUs (Intel Xeon), summing to 74 s.", "BoltzTraP2, band interpolation and search for valleys (16 atoms, 18 bands, 121 irreducible k-points): 7 s on 4 vCPUs (Intel Xeon).", "Together these used 10 vCPU-hours."]}}